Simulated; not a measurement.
{"formula": "YbZr4S8", "space_group": "R-3m", "property": "relaxed structure and formation energy", "method": {"name": "r²SCAN", "program": "dft", "known_error": "On compounds other than oxides and halides in our tests, it missed measured formation enthalpies by 0.06 eV per atom and volumes by 1.6% on average. Its competing phases and elements may have used any of our builds. Put on one zero, their energies agreed within 0.13 meV per atom in nine of ten, but about one magnetic run in fifty ended in another state."}, "notes": ["A learned potential took the relaxation's first steps, and DFT finished it. No distortion of lower symmetry was looked for, except any that an order of spins or orbitals brings, so the crystal may be unstable against one.", "The values with spin–orbit coupling rest on a further run, with no atom moved. All the others leave it out.", "The hull is built from a list of measured and predicted phases of these elements, in the same method. Most of those were relaxed by a learned potential and then loosely by DFT, which in a few left the potential's cell as it was.", "In our tests the cohesive energies of 22 transition metals missed by 0.4 eV per atom on average, and a compound carries its elements' errors in proportion.", "The states at the Fermi level are averaged over about 0.1 eV.", "A label such as Zr1 counts that element's sites, in the structure's order.", "The formation energy is relative to fcc Yb, ω-Zr (lower in r²SCAN than its usual form) and orthorhombic S₈.", "Our list of phases has no other structure of this formula, so none was compared.", "r²SCAN binds trivalent Yb too weakly, by about 0.6 eV for each Yb atom beyond its usual error, and divalent YbCl₂ by 0.4, in our tests against measurement. It also puts Yb's filled 4f levels too high, which narrows the gap of a compound of divalent Yb or closes it."], "structure": {"cell": {"a": 7.305, "c": 19.205}, "sites": [["Yb", "3a", 0, 0, 0], ["Zr", "3b", 0, 0, 0.5], ["Zr", "9d", 0.5, 0, 0.5], ["S", "6c", 0, 0, 0.2425], ["S", "18h", 0.1651, 0.8349, 0.579]], "relaxed_in": "r²SCAN", "before_relaxation": {"source": "a guess, made by putting other elements into another crystal's structure, and relaxing or resizing it with learned potentials", "space_group": "R-3m", "cell": {"a": 7.298, "c": 19.274}, "sites": [["Yb", "3a", 0, 0, 0], ["Zr", "3b", 0, 0, 0.5], ["Zr", "9d", 0.5, 0, 0.5], ["S", "6c", 0, 0, 0.2425], ["S", "18h", 0.1655, 0.8345, 0.5787]]}}, "values": {"formation_energy_eV_per_atom": -1.949, "energy_above_hull_meV_per_atom": 0, "cohesive_energy_eV_per_atom": 5.67, "band_gap_eV": 0.0, "states_at_fermi_level_per_eV_per_atom": 0.39, "unenhanced_sommerfeld_coefficient_mJ_per_K2_per_mol_of_atoms": 0.91, "density_g_per_cm3": 4.46, "volume_Å3_per_atom": 22.76, "magnetic_order": "none", "formation_energy_with_spin_orbit_eV_per_atom": -1.951, "band_gap_with_spin_orbit_eV": 0.0, "states_at_fermi_level_with_spin_orbit_per_eV_per_atom": 0.44, "dimensions_of_bonding": 3, "is_polar": false, "nearest_neighbours_Å": {"Zr–S": 2.56, "Yb–S": 2.71}, "neighbours": {"Yb": "6 S at 2.71 Å [YbS₆ octahedron, angles 86 to 94°]", "Zr1": "6 S at 2.58 Å [ZrS₆ octahedron]", "Zr2": "6 S (2 at 2.56 and 4 at 2.61 Å) [ZrS₆ octahedron]", "S1": "3 Zr at 2.56 Å", "S2": "3 Zr (1 at 2.58 and 2 at 2.61 Å) and 1 Yb at 2.71 Å"}, "shortest_distances_of_other_pairs_Å": {"Zr–Zr": 3.65, "Yb–Zr": 3.83}, "lowest_mixture_of_other_formulas": [{"formula": "Zr5S8", "space_group": "R-3m", "share_of_atoms": 0.5, "formation_energy_eV_per_atom": -1.854, "structure_is_by_analogy": true}, {"formula": "Yb2ZrS4", "space_group": "Cmmm", "share_of_atoms": 0.269, "formation_energy_eV_per_atom": -2.221, "structure_is_from": "our own calculations"}, {"formula": "ZrS2", "space_group": "P-3m1", "share_of_atoms": 0.231, "formation_energy_eV_per_atom": -1.793, "structure_is_from": "the Materials Project"}], "energy_above_that_mixture_meV_per_atom": -10}, "notes_on_the_results": {"notes": ["Through its 6 S, Yb shares edges with 6 Zr, and corners with 6 Zr. Through its 6 S, Zr1 shares edges with 6 Zr, and corners with 6 Yb. Through its 6 S, Zr2 shares edges with 2 Yb and 6 Zr.", "The relaxed crystal is itself among the listed phases, one built by analogy with a form of BaZr₄S₈.", "No lower state came from starting with parallel or opposed spins."]}, "run_times": {"relaxation_and_ground_state": ["The learned potential PET-MAD, first guess at the structure, which DFT may not use (13 atoms): 14 s on 4 vCPUs (AMD EPYC).", "r²SCAN single point, 7 runs (13 atoms): from 6 s (5×5×5 k-mesh, light settings) to 12 s (7×7×7 k-mesh) on 4 vCPUs (AMD EPYC), summing to 61 s.", "r²SCAN single point, 3 runs (26 atoms, 64 k-points, spin-polarised, light settings): 5 to 11 s each on 16 vCPUs (AMD EPYC), summing to 26 s.", "r²SCAN relaxation (13 atoms, 5×5×5 k-mesh, 6 steps): 8 s on 16 vCPUs (AMD EPYC).", "r²SCAN single point with band energies (13 atoms, 196 k-points, bands at 101 k-points): 8 s on 16 vCPUs (AMD EPYC).", "r²SCAN single point with density of states (13 atoms, 4×4×4 k-mesh, 8×8×8 k-mesh for the density of states): 8 s on 16 vCPUs (AMD EPYC).", "r²SCAN+SOC single point with density of states (13 atoms, 4×4×4 k-mesh, 8×8×8 k-mesh for the density of states): 13 s on 16 vCPUs (AMD EPYC).", "Together these used 22 vCPU-minutes."]}}